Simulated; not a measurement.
{"formula": "CsAgF2", "space_group": "Cmcm", "property": "relaxed structure and formation energy", "method": {"name": "r²SCAN", "program": "dft", "known_error": "On oxides and halides in our tests, it missed measured formation enthalpies by 0.07 eV per atom and volumes by 1% on average. Its competing phases and elements may have used any of our builds. Put on one zero, their energies agreed within 0.13 meV per atom in nine of ten, but about one magnetic run in fifty ended in another state."}, "notes": ["A learned potential took the relaxation's first steps, and DFT finished it. No distortion of lower symmetry was looked for, except any that an order of spins or orbitals brings, so the crystal may be unstable against one.", "The hull is built from a list of measured and predicted phases of these elements, in the same method. Most of those were relaxed by a learned potential and then loosely by DFT, which in a few left the potential's cell as it was.", "In our tests the cohesive energies of 22 transition metals missed by 0.4 eV per atom on average, and a compound carries its elements' errors in proportion.", "A label such as F1 counts that element's sites, in the structure's order.", "The formation energy is relative to bcc Cs, fcc Ag and F₂ molecules.", "r²SCAN puts Cu's and Ag's filled d levels too high, so such a compound's gap is typically 1 to 2 eV too narrow, and can close."], "values": {"formation_energy_eV_per_atom": -1.998, "energy_above_hull_meV_per_atom": 45, "cohesive_energy_eV_per_atom": 3.33, "band_gap_eV": 1.85, "gap_is_direct": false, "least_direct_gap_eV": 2.5, "density_g_per_cm3": 5.76, "volume_Å3_per_atom": 20.08, "magnetic_order": "none", "dimensions_of_bonding": 3, "is_polar": false, "nearest_neighbours_Å": {"Ag–F": 2.28, "Cs–F": 3.01}, "neighbours": {"Cs": "8 F (2 at 3.01, 4 at 3.08 and 2 at 3.25 Å) [CsF₈ cube]", "Ag": "5 F (1 at 2.28, 2 at 2.41 and 2 at 2.44 Å) [AgF₅ trigonal bipyramid]", "F1": "1 Ag at 2.28 Å and 6 Cs (4 at 3.08 and 2 at 3.25 Å)", "F2": "4 Ag (2 at 2.41 and 2 at 2.44 Å) and 2 Cs at 3.01 Å"}, "shortest_distances_of_other_pairs_Å": {"Ag–Ag": 3.55, "Cs–Ag": 3.7, "Cs–Cs": 3.75}, "lowest_mixture_of_other_formulas": [{"formula": "Cs2AgF4", "space_group": "Cmce", "share_of_atoms": 0.583, "formation_energy_eV_per_atom": -2.323, "structure_is_from": "the Materials Project"}, {"formula": "Ag2F", "space_group": "P-3m1", "share_of_atoms": 0.25, "formation_energy_eV_per_atom": -0.847, "structure_is_from": "the Materials Project"}, {"formula": "CsF", "space_group": "Fm-3m", "share_of_atoms": 0.167, "formation_energy_eV_per_atom": -2.856, "structure_is_from": "the Materials Project"}], "energy_above_that_mixture_meV_per_atom": 45}, "structure": {"cell": {"a": 3.774, "b": 17.531, "c": 4.856}, "sites": [["Cs", "4c", 0, 0.0815, 0.25], ["Ag", "4c", 0, 0.3009, 0.25], ["F", "4c", 0, 0.4307, 0.25], ["F", "4c", 0, 0.7152, 0.25]], "relaxed_in": "r²SCAN", "before_relaxation": {"source": "a calculated one from the Open Quantum Materials Database", "space_group": "Cmcm", "cell": {"a": 3.675, "b": 17.357, "c": 4.837}, "sites": [["Cs", "4c", 0, 0.079, 0.25], ["Ag", "4c", 0, 0.3033, 0.25], ["F", "4c", 0, 0.4345, 0.25], ["F", "4c", 0, 0.712, 0.25]]}}, "notes_on_the_results": {"notes": ["Through its 5 F, Ag shares edges with 4 Ag, and corners with 4 Ag (Ag–F–Ag 103 to 167°). That count leaves out Cs.", "Another structure of this formula, one built by analogy in space group I4_1/amd, lies 26 meV per atom above the crystal.", "No moments survive from a start with parallel spins.", "The band gap is indirect, from the zone-boundary point k = (0.5, 0.5, 0.5) to Γ. The least direct gap lies at Γ. Here k is in the reciprocal axes of the conventional cell."]}, "run_times": {"relaxation_and_ground_state": ["The learned potential PET-MAD, first guess at the structure, which DFT may not use (8 atoms): 10 s on 4 vCPUs (AMD EPYC).", "r²SCAN single point, 2 runs (8 atoms): 13 s (60 k-points, spin-polarised) and 19 s (280 k-points) on 4 vCPUs (Intel Xeon).", "r²SCAN relaxation (8 atoms, 60 k-points, 6 steps): 18 s on 4 vCPUs (Intel Xeon).", "r²SCAN single point with band energies, 3 runs (8 atoms, 60 k-points): from 9 s (bands at 14 k-points) to 14 s (bands at 83 k-points) on 4 vCPUs (Intel Xeon), summing to 32 s.", "Together these used 6.1 vCPU-minutes."]}}